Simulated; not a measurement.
{"formula": "Li2CeCmMo4O16", "space_group": "P-4", "property": "refractive index and optical absorption", "method": {"name": "r²SCAN+U by independent particles, moved to HSE06's gap, without excitons, local fields, phonons or spin–orbit coupling", "program": "dft", "known_error": "We have no test on magnets, and in our tests on 54 other crystals with direct gaps over 1.2 eV, it missed the refractive index measured below the gap by 3% on average."}, "notes": ["Spin–orbit coupling, which is left out, splits a partly filled f shell, and may change the gap and this spectrum markedly.", "The onsets share the error of HSE06's gap. We have no test on such magnets, and in our tests on four magnetic dioxides of actinides HSE06 missed the measured gap by 0.3 eV on average.", "The remaining notes are on the crystal's structure and ground state.", "Nearly all the compounds of Cm from which the hull is built are copies of like elements' compounds, so a missing competing phase is likelier than usual.", "In our tests on UO₂, CeO₂ and CeF₃, the gap in r²SCAN+U was about 1 to 3 eV too narrow (against the measured gaps in Chen and Kaltsoyannis, J. Phys. Chem. C 126, 11426, 2022; Lukens et al., Chemical Science, 2023; and Itoh et al., Journal of Luminescence, 2009).", "r²SCAN+U can choose the wrong magnetic order, or give one to a crystal that really has none."], "caution": "The crystal's structure or ground state is in some doubt; see the notes after the results.", "structure": {"cell": {"a": 5.248, "c": 11.339}, "sites": [["Li", "2g", 0, 0.5, 0.2699], ["Ce", "1a", 0, 0, 0], ["Cm", "1d", 0.5, 0.5, 0.5], ["Mo", "1b", 0, 0, 0.5], ["Mo", "1c", 0.5, 0.5, 0], ["Mo", "2g", 0, 0.5, 0.7469], ["O", "4h", 0.1496, 0.245, 0.4161], ["O", "4h", 0.1503, 0.7364, 0.8333], ["O", "4h", 0.2394, 0.3478, 0.6599], ["O", "4h", 0.2581, 0.6508, 0.0845]], "relaxed_in": "r²SCAN+U (U = 1 eV on Ce and 2.7 eV on Mo)", "starting_structure": "a guess, made by putting other elements into another crystal's structure, with its cell estimated from like compounds, by learned potentials and a fit to DFT's volumes"}, "values": {"refractive_index_at_long_wavelengths": 2.08, "electronic_permittivity": 4.33, "refractive_index_at_589_nm": 2.14, "refractive_index_at_589_nm_by_polarisation": {"across c": 2.16, "along c": 2.1}, "birefringence_at_long_wavelengths": 0.057, "birefringence_at_589_nm": 0.059, "abbe_number": null, "onset_of_direct_absorption_at_1_per_μm_eV": 2.91, "onset_above_band_gap_eV": 0.61, "onset_of_direct_absorption_at_10_per_μm_eV": 5.16, "direct_absorption_at_589_nm_per_μm": 0, "efficiency_of_an_ideal_solar_cell_0.5_μm_thick_by_direct_absorption_percent": 5.3}, "ground_state": {"method": "r²SCAN+U", "program": "dft", "energy_above_hull_meV_per_atom": 10, "magnetic_order": "ferromagnetic", "kind_of_order_is_decided_in_this_method": false}, "notes_on_the_results": {"notes": ["Every transition is moved up by 1.50 eV, which makes the least direct gap 2.30 eV, as in HSE06. That is also its band gap. The calculated cell is nearly 2 copies of a smaller one, whose bands it folds together, so the least direct gap here may be an indirect gap of that smaller cell.", "The transition across r²SCAN+U's least direct gap, at Z in this cell's folded zone, is forbidden or nearly so: its Kane energy 2|p|²/m is under 0.01 eV. No transition at that point up to 3.0 eV higher has a mean Kane energy of 1 eV.", "Direct absorption that is under 1 per μm, but can still matter in a thick piece, begins at the least direct gap of 2.30 eV.", "The polarisations' onsets lie close together: their spread, from where one reaches 1 per μm to where all do, is 0.05 eV.", "Up to 9 eV, the mean ε₂, smoothed by 0.1 eV, has peaks of 0.17 at 3.0 eV and 6.4 at 6.4 eV.", "The mean index rises by 0.0468 from 656 to 486 nm, for an Abbe number of 24.3, which doesn't count, since the crystal absorbs at or near those wavelengths.", "Sunlight (AM1.5G) offers 8.9 mA/cm² above the band gap of 2.30 eV, of which a film 500 nm thick on a mirror, with no reflection at its front, absorbs 2.9. With only the radiative loss of a perfect absorber with that gap, a film's efficiency would be 5.3%. That is as uncertain as the absorption near the edge.", "The shift exceeds the gap that it corrects, so the strength of the absorption near the edge is uncertain. Where that absorption is strong, the index is uncertain too, even at long wavelengths. In a magnet one shift for all transitions is crude, and those within an ion's own shell, which colour many such crystals, are missing. With Cm, spin–orbit coupling could lower the edge by anything from almost nothing to about 1.2 eV, and no value from this spectrum is corrected for that. If p, d or f levels of Cm form a band edge, spin–orbit coupling mixes them, which can brighten a weak or forbidden transition, though not one that parity forbids. r²SCAN+U misplaces the f levels of Ce and Cm, so the transitions from or to them are unreliable.", "The remaining notes are on the crystal's structure and ground state.", "The magnetic order is undecided, since the lowest states are too close to rank with confidence.", "The gap depends on the order: in r²SCAN+U and on the same k-points, another state, with opposed spins and no net moment, has a gap that is 0.09 eV wider."]}, "run_times": {"this_property": ["HSE06 single point with band energies, 2 runs (24 atoms, 32 k-points, bands at 2 k-points, spin-polarised): 3.5 to 6.1 min each on 16 vCPUs (Intel Xeon).", "PBEsol+U single point, 2 runs (24 atoms, 8 k-points, spin-polarised): 27 to 31 s each on 4 vCPUs (Intel Xeon).", "PBEsol+U search for the lowest filling of the orbitals (24 atoms, 8 k-points, spin-polarised, light settings): 71 s on 4 vCPUs (Intel Xeon).", "r²SCAN+U single point with independent-particle optics, 2 runs (24 atoms, 150 k-points, spin-polarised): 2.0 min (1 k-point for the optics, 75 empty bands) and 16 min (113 empty bands, k·p interpolation between the k-points) on 16 vCPUs (Intel Xeon).", "Together these used 7.6 vCPU-hours."]}}